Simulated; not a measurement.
{"formula": "Cd3PI2Cl", "space_group": "Pm", "property": "Bader charges", "method": {"name": "r²SCAN+rVV10, with Bader's analysis of the density", "program": "our DFT code", "known_error": "In our tests on over 100 crystals, our DFT code's and VASP's mean charges of an element differed by 0.01 e in the median, and by about 0.3 e at most, in perchlorates, where our DFT code's match a calculation with all the electrons."}, "notes": ["Sites are numbered by element in the order of the structure's list, and are given only where an element's atoms differ by 0.05 e or more.", "A Bader charge is not an oxidation state: in a salt it's usually smaller, and in an alloy it also counts how the atoms share the space.", "Our own script averages the atoms' charges, and gives any maximum of the density on a bond between two like atoms of a non-metal or metalloid to those atoms.", "The values leave out spin–orbit coupling.", "The remaining notes are on the crystal's structure and ground state.", "The gap in r²SCAN+rVV10 is typically 20 to 30% too narrow, by our tests."], "values": {"mean_charges_e": {"Cd": 0.78, "P": -0.81, "I": -0.44, "Cl": -0.65}, "charges_of_unlike_sites_e": {"Cd1": 0.71, "Cd2": 0.87, "Cd3": 0.75}, "mean_basin_volumes_Å3": {"Cd": 23.0, "P": 30.2, "I": 49.1, "Cl": 34.6}}, "structure": {"cell": {"a": 7.01, "b": 4.387, "c": 7.591, "beta": 91.53}, "sites": [["Cd", "1a", 0, 0, 0], ["Cd", "1a", 0.4551, 0, 0.7277], ["Cd", "1b", -0.0053, 0.5, 0.58], ["P", "1a", 0.1031, 0, 0.6922], ["I", "1a", 0.6107, 0, 0.0746], ["I", "1b", 0.1423, 0.5, 0.2165], ["Cl", "1b", 0.6102, 0.5, 0.5875]], "relaxed_in": "r²SCAN+rVV10", "starting_structure": "a calculated one, made by putting other elements into a structure from the Materials Project or the Crystallography Open Database and relaxing it with the learned potential PET-OMat"}, "ground_state": {"method": "r²SCAN+rVV10", "program": "our DFT code", "energy_above_hull_meV_per_atom": 44, "magnetic_order": "none"}, "run_times": {"this_property": ["Our DFT code, r²SCAN+rVV10 single point with Bader charges (7 atoms, 168 k-points): 56 s on 4 vCPUs (Intel Xeon)."]}}